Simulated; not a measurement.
{"formula": "Y3MgC", "space_group": "Pm-3m", "property": "a calculation that gave no result", "of": {"calculation": "magnetocrystalline anisotropy", "settings": {"functional": "r2SCAN", "self-consistent": false}}, "method": {"name": "magnetocrystalline anisotropy, for the crystal as relaxed in r²SCAN", "program": "dft"}, "notes": ["The remaining notes are on the crystal's structure and ground state.", "r²SCAN can give a metal moments that are too large, or that the real one lacks, and can choose the wrong order."], "structure": {"cell": {"a": 4.99}, "sites": [["Y", "3c", 0, 0.5, 0.5], ["Mg", "1a", 0, 0, 0], ["C", "1b", 0.5, 0.5, 0.5]], "relaxed_in": "r²SCAN", "starting_structure": "a calculated one, made by putting other elements into a structure from the Materials Project or the Crystallography Open Database and relaxing it with the learned potential PET-OMat"}, "ground_state": {"method": "r²SCAN", "program": "dft", "energy_above_hull_meV_per_atom": 0, "magnetic_order": "ferromagnetic"}, "notes_on_the_results": {"notes": ["It gave no orbital moments. Spin–orbit coupling is added to the collinear state by second variation. In r²SCAN the spin moments within atomic spheres are Y 0.07, Mg 0.22, C −0.05 μB. The net spin moment gives μ₀M = 0.10 T. The crystal and its order are cubic, so to second order in the coupling no direction is favoured. The fourth-order constant that is left isn't calculated. In a metal it is usually some hundredths of a MJ/m³, but can be much more where an atom has a large orbital moment. Orbital moments within atomic spheres are all under 0.002 μB. The finest k-mesh has 500 points, with 78 empty bands and a smearing of 0.1 eV."]}, "run_times": {"this_calculation": ["r²SCAN single point with force-theorem magnetic anisotropy (5 atoms, 500 k-points, spin-polarised): 24 s on 4 vCPUs (AMD EPYC)."]}}